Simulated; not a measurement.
{"formula": "RbIrO3", "space_group": "Cmcm", "property": "band gap", "method": {"name": "HSE06, without phonons or spin–orbit coupling", "program": "dft", "known_error": "In our tests HSE06 left no gap in two magnets that are measured to have one of about 1 eV or more."}, "notes": ["The calculation keeps the crystal's symmetry, so it could miss a gap that needs orbitals or charges to order, or atoms to pair.", "Spin–orbit coupling, which is left out, can open a gap in a partly filled 4d or 5d shell.", "An atomic sphere holds only a third to three quarters of a 4d or 5d ion's spin.", "The remaining notes are on the crystal's structure and ground state.", "Without a U, r²SCAN can turn an insulating oxide or halide with moments into a metal.", "The magnetic orders were compared without spin–orbit coupling, which is strong on Ir, and can change which is lowest.", "r²SCAN can give a metal moments that are too large, or that the real one lacks, and can choose the wrong order."], "caution": "The crystal's structure or ground state is in some doubt; see the notes after the results.", "structure": {"cell": {"a": 3.145, "b": 12.006, "c": 7.35}, "sites": [["Rb", "4c", 0, 0.2511, 0.25], ["Ir", "4a", 0, 0, 0], ["O", "4c", 0, 0.9538, 0.25], ["O", "8f", 0, 0.4015, 0.5439]], "relaxed_in": "r²SCAN", "starting_structure": "a guess, made by putting other elements into another crystal's structure, and relaxing or resizing it with learned potentials"}, "values": {"band_gap_eV": 0.0, "sizes_of_the_largest_moments_within_atomic_spheres_μB": {"Ir": 0.49, "O": 0.21}}, "ground_state": {"method": "r²SCAN", "program": "dft", "energy_above_hull_meV_per_atom": 11, "band_gap_eV": 0.0, "band_gap_with_spin_orbit_eV": 0.0, "magnetic_order": "antiferromagnetic"}, "notes_on_the_results": {"notes": ["The bands touch, cross or nearly do, so any gap is under 0.05 eV.", "The band edges aren't followed once the gap has closed, so how far the bands overlap or have crossed is unknown.", "The remaining notes are on the crystal's structure and ground state.", "Spin–orbit coupling takes the ground state's density of states at the Fermi level from 0.29 to 0.38 per eV per atom.", "By the formula's charges, its Ir has four 5d electrons, and in an octahedron spin–orbit coupling usually leaves such an ion with no moment (J = 0). So the real crystal may well have no moments on Ir, and no order of them. In our tests K₂OsBr₆ and Ba₂YIrO₆ kept their moments even with the coupling, though both are really non-magnetic (Warzanowski et al., doi:10.1103/PhysRevB.108.125120, 2023; and Hammerath et al., arXiv:1707.06027, 2017).", "Spin–orbit coupling takes the ground state's largest spin moment from 0.37 to 0.22 μB."]}, "run_times": {"this_property": ["HSE06 single point with band energies, 2 runs (40 atoms, 36 k-points, bands at 15 k-points, spin-polarised): 4.0 to 4.3 min each on 32 vCPUs (Intel Xeon).", "PBEsol+U single point, 6 runs (40 atoms, 4 k-points, spin-polarised): 18 to 25 s each on 4 vCPUs (Intel Xeon), summing to 2.1 min.", "PBEsol+U search for the lowest filling of the orbitals (40 atoms, 4 k-points, spin-polarised, light settings): 9.6 min on 4 vCPUs (Intel Xeon).", "Together these used 5.2 vCPU-hours."]}}